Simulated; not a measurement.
{"formula": "Bi2CdCoO6", "space_group": "P1", "property": "relaxed structure and formation energy", "method": {"name": "r²SCAN+U (U = 2.3 eV on Co)", "program": "dft", "known_error": "On oxides and halides with a U in our tests, it missed measured formation enthalpies by 0.03 eV per atom and volumes by 1% on average. Its competing phases and elements may have used any of our builds. Put on one zero, their energies agreed within 0.13 meV per atom in nine of ten, but about one magnetic run in fifty ended in another state."}, "notes": ["A learned potential took the relaxation's first steps, and DFT finished it. No distortion of lower symmetry was looked for, except any that an order of spins or orbitals brings, so the crystal may be unstable against one.", "The values with spin–orbit coupling rest on a further run, with no atom moved and the spins started along c. All the others leave it out. In our tests on four compounds of Pb, formation energies lay 0.12 eV per atom below measured enthalpies on average without the coupling, and 0.03 below with it.", "The hull is built from a list of measured and predicted phases of these elements, in the same method. Most of those were relaxed by a learned potential and then loosely by DFT, which in a few left the potential's cell as it was.", "The energies of the metals with a U, and of O₂, F₂ and Cl₂, each have a shift that is fitted to measured formation enthalpies.", "A label such as Bi1 counts that element's sites, in the structure's order.", "The formation energy is relative to rhombohedral Bi, hcp Cd, Co's fitted energy and O₂'s fitted energy.", "Our list of phases has no other structure of this formula, so none was compared.", "Its gap is called direct or indirect in the zone of the magnetic cell, which is twice as large as the crystal's primitive cell and folds its bands.", "In our tests on oxides, the gap in r²SCAN with a U missed measured ones by 0.5 eV on average, and was about as often too wide as too narrow.", "r²SCAN+U can choose the wrong magnetic order, or give one to a crystal that really has none.", "With a U, an order of the d orbitals can distort a crystal far more than it really does."], "caution": "Some of these results are doubtful; see the notes after them.", "structure": {"cell": {"a": 5.564, "b": 5.579, "c": 6.004, "alpha": 117.53, "beta": 90.1, "gamma": 119.83}, "sites": [["Bi", "1a", 0, 0, 0], ["Bi", "1a", 0.484, 0.967, 0.4501], ["Cd", "1a", 0.2706, 0.5407, 0.8115], ["Co", "1a", 0.7867, 0.5786, 0.3713], ["O", "1a", 0.083, 0.5035, 0.1823], ["O", "1a", 0.194, 0.0518, 0.644], ["O", "1a", 0.4275, 0.0958, 0.1759], ["O", "1a", 0.5955, 0.785, 0.644], ["O", "1a", 0.675, 0.7549, 0.1796], ["O", "1a", 0.8554, 0.4504, 0.6442]], "relaxed_in": "r²SCAN+U (U = 2.3 eV on Co)", "before_relaxation": {"source": "a calculated one from the Alexandria database", "space_group": "R3", "cell": {"a": 5.663, "c": 14.617}, "sites": [["Bi", "3a", 0, 0, 0], ["Bi", "3a", 0, 0, 0.4861], ["Cd", "3a", 0, 0, 0.2187], ["Co", "3a", 0, 0, 0.6967], ["O", "9b", 0.0087, 0.4059, 0.4334], ["O", "9b", 0.0796, 0.6872, 0.2795]]}}, "values": {"formation_energy_eV_per_atom": -1.224, "energy_above_hull_meV_per_atom": 65, "band_gap_eV": 1.19, "gap_is_direct": false, "least_direct_gap_eV": 1.3, "density_g_per_cm3": 8.32, "volume_Å3_per_atom": 13.67, "magnetic_order": "antiferromagnetic", "kind_of_order_is_decided_in_this_method": true, "net_moment_μB_per_formula_unit": 0.0, "formation_energy_with_spin_orbit_eV_per_atom": -1.127, "band_gap_with_spin_orbit_eV": 1.15, "dimensions_of_bonding": 3, "is_polar": true, "nearest_neighbours_Å": {"Co–O": 2.08, "Bi–O": 2.11, "Cd–O": 2.22}, "neighbours": {"Bi1": "6 O at 2.27 to 2.47 Å [BiO₆ octahedron, angles 72 to 105°]", "Bi2": "6 O at 2.11 to 2.16 Å [BiO₆ octahedron, angles 81 to 100°]", "Cd": "6 O at 2.22 to 2.51 Å [CdO₆ octahedron, uneven bonds, angles 70 to 107°]", "Co": "6 O at 2.08 to 2.20 Å [CoO₆ octahedron, angles 80 to 101°]", "O1, O3 and O5": "1 Co at 2.08 to 2.11 Å, 2 Bi at 2.15 to 2.29 Å and 1 Cd at 2.49 to 2.51 Å", "O2, O4 and O6": "2 Bi (1 at 2.11 to 2.12 and 1 at 2.45 to 2.47 Å), 1 Co at 2.15 to 2.20 Å and 1 Cd at 2.22 to 2.23 Å"}, "shortest_distances_of_other_pairs_Å": {"Bi–Co": 3.19, "Bi–Cd": 3.24, "Cd–Co": 3.9, "Bi–Bi": 3.94}, "lowest_mixture_of_other_formulas": [{"formula": "Bi4O7", "space_group": "P-1", "share_of_atoms": 0.314, "formation_energy_eV_per_atom": -1.291, "structure_is_from": "the Materials Project"}, {"formula": "Bi2Cd4O9", "space_group": "P-3c1", "share_of_atoms": 0.286, "formation_energy_eV_per_atom": -1.223, "structure_is_from": "Alexandria"}, {"formula": "Co3O4", "space_group": "Fd-3m", "share_of_atoms": 0.233, "formation_energy_eV_per_atom": -1.309, "structure_is_from": "the Materials Project"}, {"formula": "Bi2CdO4", "space_group": "I4_1/amd", "share_of_atoms": 0.167, "formation_energy_eV_per_atom": -1.367, "structure_is_from": "the Materials Project"}], "energy_above_that_mixture_meV_per_atom": 65}, "notes_on_the_results": {"notes": ["The crystal's structure is within 0.1 Å of space group R3.", "The crystal's relaxation began in space group R3 with 10 atoms in the primitive cell, and didn't keep that symmetry.", "Through its 6 O, Bi1 shares a face with 1 Co, edges with 3 Cd, and corners with 6 Bi (Bi–O–Bi 125 to 138°) and 3 Co. Through its 6 O, Bi2 shares a face with 1 Cd, edges with 3 Co, and corners with 6 Bi (Bi–O–Bi 125 to 138°) and 3 Cd. Through its 6 O, Cd shares a face with 1 Bi, edges with 3 Bi, and corners with 3 Bi and 6 Co. Through its 6 O, Co shares a face with 1 Bi, edges with 3 Bi, and corners with 3 Bi and 6 Cd.", "Occupations of the d shells' natural orbitals, out of 1 for each spin, with U = 2.3 eV on Co: Co, majority 1.00 × 2, 0.99 × 3 and minority 0.99, 0.97, 0.12 × 2, 0.04.", "The electrons with a U may settle in several states, and this is the lowest that a search found in this cell. The orbitals with a U have less symmetry than the starting structure, and the atoms were free to follow."]}, "run_times": {"relaxation_and_ground_state": ["The learned potential PET-OMat, first guess at the structure, which DFT may not use (10 atoms): 9 s on 4 vCPUs (Intel Xeon).", "r²SCAN+U single point, 19 runs: from 15 s (10 atoms, 5×5×5 k-mesh, light settings) to 2.2 min (10 atoms, 6×6×6 k-mesh, spin-polarised, light settings) on 4 vCPUs (Intel Xeon), summing to 19 min.", "r²SCAN+U single point, 22 runs (spin-polarised): from 11 s (10 atoms, 5×5×5 k-mesh, light settings) to 3.0 min (20 atoms, 144 k-points) on 16 vCPUs (Intel Xeon), summing to 17 min.", "r²SCAN+U search for the lowest filling of the orbitals, 3 runs (spin-polarised, light settings): from 66 s (20 atoms, 12 k-points) to 6.6 min (10 atoms, 16 k-points) on 4 vCPUs (Intel Xeon), summing to 11 min.", "r²SCAN+U relaxation, 6 runs (spin-polarised): from 22 s (10 atoms, 5×5×5 k-mesh, 7 steps) to 3.3 min (20 atoms, 144 k-points, 8 steps) on 16 vCPUs (Intel Xeon), summing to 10 min.", "r²SCAN+U single point (20 atoms, 100 k-points, spin-polarised, light settings): 64 s on 16 vCPUs (AMD EPYC).", "r²SCAN+U single point with band energies, 4 runs (20 atoms, spin-polarised): from 7 s (24 k-points, bands at 12 k-points) to 2.3 min (144 k-points, bands at 155 k-points) on 16 vCPUs, summing to 4.5 min.", "r²SCAN+U+SOC single point with band energies (20 atoms, 24 k-points, bands at 12 k-points): 69 s on 16 vCPUs (Intel Xeon).", "Together these used 11 vCPU-hours."]}}